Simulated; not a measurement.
{"formula": "HfMoGe", "space_group": "Pnma", "property": "optical response and colour of a metal", "method": {"name": "r²SCAN", "program": "dft", "known_error": "In our tests on 21 metals, its reflectance near 633 nm missed the measured one by 4 percentage points in the median, but by 19 to 28 in copper, TiN and AuAl₂, and in an earlier test by 38 in VN."}, "notes": ["The spectrum is that of independent particles, without local fields or spin–orbit coupling. The free electrons' damping isn't calculated, but taken as 0.1 eV. The transitions between bands are smeared by 0.1 eV, and their lifetimes, which would smooth peaks and dips, are left out.", "A reflectance is a flat surface's at normal incidence, and the colour is that of its mirror reflection in daylight. They and ε are means over polarisations. The film is free-standing and has that mean ε, and the sunlight is AM1.5G. The sphere is far smaller than the wavelength, and a value for a range is a mean over photon energy.", "The lowest plasmon is taken as the first energy at which ε₁ rises through zero with an ε₂ under 2, or under 5 if that zero is sharp. The strongest peak of energy loss can lie far higher. Over 8 eV ε₁ often grazes zero, so the plasmon can be many eV wide, and another zero could have counted. Its energy hasn't been tested against measurement."], "structure": {"cell": {"a": 6.971, "b": 3.535, "c": 8.313}, "sites": [["Hf", "4c", 0.0492, 0.25, 0.1669], ["Mo", "4c", 0.1316, 0.25, 0.5619], ["Ge", "4c", 0.2515, 0.25, 0.8618]], "relaxed_in": "r²SCAN", "starting_structure": "a calculated one from the Materials Project"}, "values": {"unscreened_plasma_energy_of_free_electrons_eV": 3.08, "least_unscreened_plasma_energy_over_polarisations_eV": 2.76, "polarisation_of_plasmon_and_onset": "along c", "lowest_plasmon_eV": 20.41, "interband_onset_eV": null, "reflectance_percent": {"450 nm": 50, "550 nm": 52, "633 nm": 51, "650 nm": 51}, "permittivity_at_633_nm": {"ε1": 9.1, "ε2": 22}, "interband_ε2": {"0.5 eV": 69, "0.75 eV": 44, "1 eV": 31, "1.25 eV": 26, "1.5 eV": 20, "2 eV": 22, "3 eV": 19, "5 eV": 11}, "colour_CIELAB": {"L*": 77, "a*": -1, "b*": 2, "C*": 2}, "sunlight_absorbed_by_an_opaque_piece_percent": 46, "daylight_through_a_10_nm_film_percent": 20, "width_of_hyperbolic_range_eV": 0.0, "absorption_of_a_small_sphere_in_water_um2_per_um3": {"400 to 700 nm": 11, "700 to 1350 nm": 5.2}, "mean_interband_ε2_from_800_to_2500_nm": 35}, "ground_state": {"method": "r²SCAN", "program": "dft", "energy_above_hull_meV_per_atom": 0, "magnetic_order": "none"}, "notes_on_the_results": {"notes": ["The free electrons' plasma energy is 3.08 eV (3.2 along a, 2.8 along b and 3.2 along c). The plasmon is given for light polarised along c, where the crystal conducts best. That polarisation's ε₁ first rises through zero at 1.09 eV, but with an ε₂ of 29 that is too damped to count as a plasmon. The lowest zero that is sharp, or has little loss, is the plasmon at 20.41 eV.", "For light polarised along c, the ε₂ of the transitions between bands is already over 1 at 0.3 eV, the lowest energy that is looked at, so no onset is given. A clear window, in which it stays under 1 just above the plasmon, is looked for only where the plasmon lies under 5 eV.", "At 633 nm, depending on the polarisation, it reflects 52% along a, 49% along b and 51% along c, a contrast of 3 points.", "The absorption of a small sphere of it in water has no strong, clear peak between 0.5 and 5 eV, but rises to 49 μm² per μm³ by 5 eV. The sphere's plasmon needs ε₁ near −3.5 and a small ε₂.", "From 3.07 eV to 4.41 eV, ε₁ is negative for one polarisation and positive for another, and that is the widest of several such stretches. But to count as hyperbolic it has to be larger in size than ε₂ in both, and no such range is 0.05 eV wide. Within that stretch it comes nearest at 3.88 eV, where ε is 0.02 + 14i along a, −2.8 + 15i along b and 2.3 + 14i along c."]}, "run_times": {"this_property": ["r²SCAN single point with independent-particle optics (12 atoms, 288 k-points, 101 empty bands): 46 min on 4 vCPUs (AMD EPYC)."]}}